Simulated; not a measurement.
{"material": "amorphous Hf₅₅Al₃₇Ti₈ oxide", "family": "amorphous high-κ oxides", "design": {"base": "Hf", "second": "Al", "second_percent": 37, "third": "Ti", "third_percent": 8, "fourth": null, "fourth_percent": 0, "nitrogen": 0}, "nominal_atomic_percent": {"Al": 13.14, "Hf": 19.54, "O": 64.48, "Ti": 2.84}, "method": "One cell of this glass, which learned potentials quenched from the melt and DFT then relaxed. One cell's values scatter about the glass's. Springs kept the hot anions from pairing. So fast a quench leaves more disorder than a real glass has, and the composition may really crystallise or unmix. VASP then calculated the cells in r²SCAN+rVV10 at one k-point, without spin. A cell counts as relaxed if no force is over 0.15 eV/Å. A learned potential proposes how the ions follow a strain or a field, and directions in which it slides are pinned. That can leave one cell's modulus a fifth too high. The moduli are Voigt's averages, an upper bound. Neighbours are counted within 1.32 times the cation's usual distance to its three nearest anions, and their means are over the cations. The mean bond length averages each kind of bond's median. The formation energy is from the elements' crystals and molecules, whose runs had their own cutoff and k-meshes, with no correction. The electrons' responses are plain r²SCAN's. The spectrum is of independent electrons on a finer mesh, with the empty bands raised by HSE06's shift. Tauc's line is fitted where α is 30,000 to 200,000 per cm, and no gap is given where it ends well below the cells' lowest transitions. The index is at 633 nm, from ε∞ in a finite field, with that spectrum's dispersion.", "check_against_measurements": {"summary": "Against measurements on dense films and bulk glasses of oxides and oxynitrides, this method's mean error, and its root-mean-square error in a change, were: density 1% low and 5% (45 cases); Young's modulus 18% low and 21% (29 cases); index 1% high and 3% (34 cases); dielectric constant κ 3% low and 37% (76 cases); Tauc gap 13% low and 23% (31 cases, and 1 with no value). Over amorphous materials of all sorts, they were 1% high and 2% for 50 bond lengths, and 1% high and 13% for 53 coordination numbers. No formation energy or thermal conductivity was compared.", "properties": {"density": {"bar": "met", "least_change_taken_as_resolved": "12%"}, "Young's modulus": {"bar": "missed, with an error in a change of 21% (23% among films), against a bar of 11% and 64% for predicting no change", "least_change_taken_as_resolved": "26%"}, "refractive index": {"bar": "missed, with an error in a change of 4.1% among films, against a bar of 3.5% and 19% for predicting no change", "least_change_taken_as_resolved": "7%"}, "dielectric constant κ": {"bar": "missed, with an error in a change of 37% (45% among films), against a bar of 15% and 90% for predicting no change", "least_change_taken_as_resolved": "57%"}, "Tauc gap": {"bar": "missed, with an error in a change of 23%, against a bar of 9% and 39% for predicting no change", "least_change_taken_as_resolved": "26%"}, "mean bond length": {"bar": "missed, with an error in a change of 2.7% among films, against a bar of 2% and 22% for predicting no change", "least_change_taken_as_resolved": "4%"}, "mean coordination number": {"bar": "missed, with an error in a change of 13% (15% among films), against a bar of 10% and 69% for predicting no change", "least_change_taken_as_resolved": "17%"}}}, "atoms_in_the_cell": {"Al": 14, "Hf": 20, "O": 67, "Ti": 3}, "density_g_per_cm3": 7.184, "youngs_modulus_gpa": 196.595, "mean_coordination": 5.784, "mean_bond_length_angstrom": 2.009, "formation_energy_ev_per_atom": -3.536, "static_dielectric_constant": 16.439, "refractive_index": 2.001, "tauc_gap_ev": 4.054, "bulk_modulus_gpa": 169.743, "shear_modulus_gpa": 75.21, "electronic_dielectric_constant": 3.893, "hse06_gap_between_levels_at_gamma_ev": 4.106, "failures": [], "structure_from_the_learned_potential": {"cubic_cell_side_angstrom": 10.642, "positions_angstrom": {"Al": [[3.952, 9.72, 5.274], [0.8, 9.56, 0.162], [6.261, 9.398, 0.505], [4.558, 1.2, 7.166], [1.813, 1.557, 6.264], [8.978, 8.2, 0.503], [8.519, 0.462, 0.598], [10.52, 7.217, 6.218], [9.701, 1.981, 6.443], [10.59, 10.366, 7.507], [5.735, 1.39, 2.087], [4.503, 2.023, 10.01], [1.624, 1.471, 9.074], [3.195, 4.744, 10.092]], "Hf": [[5.559, 6.253, 5.33], [8.024, 4.809, 7.797], [6.811, 2.896, 5.343], [8.145, 8.1, 7.645], [7.969, 5.18, 2.669], [3.969, 5.57, 2.144], [9.204, 1.642, 3.333], [3.207, 9.86, 1.958], [7.366, 1.194, 8.635], [0.57, 6.023, 9.496], [5.067, 8.55, 7.894], [0.789, 9.274, 4.195], [1.899, 2.183, 1.4], [3.742, 2.609, 4.224], [0.505, 6.514, 2.022], [2.504, 6.828, 6.803], [6.276, 4.441, 10.511], [8.37, 8.377, 3.51], [9.765, 3.387, 10.629], [0.863, 4.346, 4.378]], "O": [[6.363, 1.328, 6.685], [0.957, 5.691, 5.837], [0.09, 7.689, 0.043], [2.972, 1.332, 10.385], [2.019, 5.668, 3.073], [6.817, 9.714, 7.624], [4.013, 7.645, 1.77], [8.311, 8.03, 9.554], [2.574, 9.033, 0.091], [3.335, 0.986, 5.347], [10.435, 2.51, 4.869], [4.501, 4.94, 4.022], [6.679, 4.793, 6.087], [9.925, 8.802, 7.077], [9.654, 10.202, 3.508], [4.13, 10.084, 7.036], [8.463, 3.158, 6.659], [7.514, 8.803, 1.58], [3.458, 7.489, 8.512], [0.813, 7.097, 7.901], [4.726, 2.937, 6.244], [8.996, 6.389, 6.875], [1.17, 8.416, 2.386], [4.166, 7.869, 5.792], [8.054, 1.159, 4.951], [7.155, 3.191, 8.974], [8.986, 0.593, 7.378], [5.621, 10.07, 4.732], [7.911, 8.853, 5.395], [4.596, 5.77, 10.599], [3.989, 5.4, 6.594], [3.648, 1.35, 2.471], [3.15, 3.937, 1.063], [9.064, 7.007, 1.951], [5.281, 1.062, 8.819], [4.332, 3.626, 9.177], [2.867, 9.572, 3.894], [2.254, 3.314, 5.813], [5.616, 2.464, 0.654], [8.122, 4.259, 0.856], [9.724, 9.852, 0.633], [5.3, 8.519, 9.959], [6.036, 5.154, 1.879], [7.669, 1.113, 2.035], [0.812, 0.09, 5.897], [1.991, 3.027, 3.293], [5.195, 10.347, 1.528], [7.187, 10.568, 10.229], [2.245, 6.255, 0.112], [0.831, 10.457, 9.109], [10.355, 2.343, 1.803], [10.074, 7.692, 4.405], [5.674, 2.223, 3.715], [0.507, 1.902, 7.521], [6.974, 5.707, 9.186], [0.132, 5.043, 0.677], [6.311, 7.234, 7.036], [10.043, 5.136, 3.294], [1.457, 0.174, 1.471], [2.91, 1.795, 7.772], [9.76, 4.647, 8.954], [7.091, 6.7, 3.923], [8.005, 3.467, 3.713], [2.204, 4.861, 8.548], [8.964, 1.639, 10.018], [1.501, 8.165, 5.717], [1.003, 2.711, 10.19]], "Ti": [[3.41, 3.843, 7.313], [3.673, 7.584, 10.514], [7.042, 10.411, 5.742]]}}, "structure_relaxed_by_dft": {"cubic_cell_side_angstrom": 10.607, "positions_angstrom": {"Al": [[3.945, 9.698, 5.256], [0.795, 9.521, 0.178], [6.23, 9.363, 0.493], [4.507, 1.182, 7.11], [1.798, 1.569, 6.223], [8.947, 8.171, 0.483], [8.476, 0.466, 0.588], [10.502, 7.191, 6.174], [9.603, 1.903, 6.361], [10.582, 10.35, 7.473], [5.674, 1.372, 2.098], [4.487, 2.002, 9.98], [1.618, 1.445, 9.049], [3.155, 4.73, 10.074]], "Hf": [[5.547, 6.241, 5.312], [7.966, 4.814, 7.778], [6.799, 2.895, 5.347], [8.159, 8.107, 7.564], [7.941, 5.171, 2.673], [3.941, 5.561, 2.138], [9.162, 1.654, 3.303], [3.193, 9.795, 1.952], [7.328, 1.202, 8.587], [0.557, 6.012, 9.454], [5.069, 8.503, 7.859], [0.784, 9.26, 4.174], [1.891, 2.177, 1.402], [3.756, 2.652, 4.203], [0.505, 6.499, 2.02], [2.497, 6.813, 6.785], [6.248, 4.428, 10.504], [8.342, 8.354, 3.481], [9.727, 3.389, 10.58], [0.859, 4.332, 4.368]], "O": [[6.31, 1.296, 6.628], [0.963, 5.674, 5.827], [0.1, 7.671, 0.058], [2.963, 1.301, 10.363], [2.018, 5.65, 3.082], [6.777, 9.679, 7.588], [4.011, 7.636, 1.773], [8.329, 8.014, 9.478], [2.565, 9.002, 0.087], [3.387, 1.011, 5.374], [10.394, 2.52, 4.845], [4.476, 4.849, 4.021], [6.673, 4.786, 6.061], [9.933, 8.793, 6.973], [9.598, 10.169, 3.483], [4.088, 10.021, 7.025], [8.408, 3.1, 6.714], [7.483, 8.765, 1.559], [3.453, 7.452, 8.496], [0.812, 7.112, 7.875], [4.736, 2.962, 6.268], [8.977, 6.368, 6.826], [1.209, 8.394, 2.363], [4.172, 7.84, 5.761], [8.124, 1.179, 5.013], [7.083, 3.201, 8.948], [8.923, 0.525, 7.364], [5.619, 10.01, 4.694], [7.896, 8.816, 5.379], [4.566, 5.751, 10.574], [3.99, 5.396, 6.589], [3.671, 1.373, 2.464], [3.132, 3.928, 1.076], [9.028, 6.98, 1.929], [5.25, 1.065, 8.762], [4.286, 3.611, 9.164], [2.852, 9.582, 3.895], [2.25, 3.314, 5.798], [5.595, 2.447, 0.659], [8.098, 4.255, 0.866], [9.683, 9.825, 0.64], [5.291, 8.481, 9.914], [6.001, 5.139, 1.9], [7.624, 1.108, 2.036], [0.827, 0.095, 5.814], [1.978, 2.997, 3.294], [5.172, 10.292, 1.532], [7.141, 10.54, 10.184], [2.23, 6.242, 0.138], [0.828, 10.4, 9.092], [10.318, 2.345, 1.788], [10.052, 7.657, 4.35], [5.68, 2.162, 3.744], [0.461, 1.807, 7.478], [6.96, 5.709, 9.203], [0.145, 5.022, 0.676], [6.321, 7.183, 7.004], [10.002, 5.114, 3.285], [1.443, 0.174, 1.501], [2.875, 1.794, 7.747], [9.714, 4.646, 8.92], [7.056, 6.687, 3.909], [7.973, 3.45, 3.711], [2.181, 4.874, 8.53], [8.917, 1.643, 9.972], [1.517, 8.13, 5.664], [1.008, 2.706, 10.142]], "Ti": [[3.417, 3.837, 7.311], [3.663, 7.557, 10.46], [7.03, 10.375, 5.714]]}}, "run_times": ["melt and quench on the learned potential PET-MAD-S 1.6 (with VASP's single points, to correct its pressure), 6 runs (96 to 104 atoms): 3,521 to 10,667 s each on 4 vCPUs (AMD EPYC, Intel Xeon).", "r²SCAN+rVV10 relaxation in VASP, 6 runs (96 to 104 atoms): 242 to 838 s each on 16 vCPUs (AMD EPYC, Intel Xeon).", "r²SCAN response to a field in VASP, 4 runs (96 to 104 atoms): 726 to 2,524 s each on 16 vCPUs (AMD EPYC, Intel Xeon).", "r²SCAN+rVV10 force constants in VASP, 4 runs (96 to 104 atoms): 687 to 1,705 s each on 16 vCPUs (AMD EPYC).", "r²SCAN+rVV10 elastic constants in VASP, 6 runs (96 to 104 atoms): 834 to 2,038 s each on 16 vCPUs (AMD EPYC, Intel Xeon).", "HSE06 levels in VASP, 4 runs (96 to 104 atoms): 218 to 270 s each on 16 vCPUs (AMD EPYC).", "r²SCAN optical spectrum in VASP, 4 runs (96 to 104 atoms): 570 to 811 s each on 16 vCPUs (AMD EPYC, Intel Xeon)."]}